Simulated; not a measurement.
{"material": "A free film of non-polar orthorhombic (Pbcn) ZrO2 with (100) faces, 6 layers of cations thick, at its crystal's own lattice, with 1 × (O replaced by 2 F) on each face of the cell", "series": ["A free film of non-polar orthorhombic (Pbcn) ZrO2 with (100) faces, 6 layers of cations thick, at its crystal's own lattice, with both faces ended alike. What changes is the ending.", "A free film of ZrO2 with faces that come from the fluorite cube's {100}, 6 layers of cations thick, at its crystal's own lattice, with 1 × (O replaced by 2 F) on each face of the cell. What changes is the phase and its face.", "A free film of a compound in the phase non-polar orthorhombic (Pbcn) with (100) faces, 6 layers of cations thick, at its crystal's own lattice, with 1 × (O replaced by 2 F) on each face of the cell. What changes is the compound."], "method": "Plane-wave PAW DFT in VASP 6.6.1, with static nuclei and a 600 eV cutoff, on a neutral periodic film of Zr12O22F4 with 14 Å of vacuum and a dipole correction. It was cut from the crystal's r²SCAN+rVV10 structure (indexed on a cell of 5.029, 5.615 and 5.183 Å at 90.0°, 90.0° and 90.0°), with a face of 5.183 × 5.615 Å at 90.0°. Energies are on a 2×2 k-mesh that is shifted off Γ. Levels are on a 2×2 one with Γ, which can miss a band's edge, and so are HSE06's energies, as differences from r²SCAN+rVV10's. One-shot HSE06 is HSE06's energy and levels on r²SCAN+rVV10's orbitals, without self-consistency. There is no vibrational energy, substrate or electrode. The learned potential PET-MAD, with an electrostatic term of ours, relaxed 572 arrangements of a face on 2 cuts of the crystal, with the inside held, and then 63 whole films. It also relaxed 4 starts made from the forms that like films take at another thickness or strain, in a smaller cell or in a like compound. With steps from PET-MAD, r²SCAN+rVV10 relaxed 6 structures, and this is the lowest that keeps the phase. The others ended +0.02, +0.02, +0.15, +0.15 and +0.15 eV from it. No larger cell was searched, and no other phase unless this film or a like one fell into it. Every atom was free, with no symmetry. The other functionals' values are single points on that structure and on its crystal's. By our own marks, a film keeps its phase if at most a twentieth of its middle layers' bonds break, as few are new, and as vectors they lie within 0.35 Å of the crystal's on average. A bond that moves by over 1.2 Å counts as broken.", "known_errors": ["We have no measured energy for this sort of ending.", "The crystals' ionisation energies in HSE06, one-shot or self-consistent, against 9 from photoemission on oxides and GaN: 7% off on average (our mark is 10%), and 3 are too large in size; the changes between them are 71% off (mark 50%), and 24 of 27 go the right way. This missed our marks.", "A search with twice the effort, from another seed, found a lower form, by over 0.02 J/m², in 3 of 34 films with an ending or moved ions that keep their phase. The largest gain was 0.09 J/m², or 8% of their mean surface energy.", "The records give the forms so found, but a film with no such start may have missed as much.", "In PBEsol, Quantum ESPRESSO's energies for each area differ from VASP's by 1.1% on average, in 82 of our bare films.", "On average over the 319 of our bare ZrO2 films that had both, one-shot HSE06 differs from self-consistent HSE06 by 0.2% in the energy for each area, +0.05 eV (+0.6%) in the ionisation energy and +0.12 eV (+2.4%) in the gap."], "doubts": ["It was cut through a plane of cations, which left at least one face grooved or stepped, with its outer plane only partly filled. Its layers here are equal groups of cations in order of their heights as cut, and one may span two planes.", "Some of these results are doubtful; see the notes after them."], "thickness_at_the_crystal's_density_nm": 1.51, "r²SCAN+rVV10_phase": "Of the 42 bonds that its middle has as cut, it has broken 0, and it has made 0 new. As vectors they lie 0.19 Å from the crystal's. The coordination there is 5.8. So it keeps its phase.", "energies": {"about": "The film's energy over that of its crystal and the gases, for the area of its two faces, so it's their mean. The cell takes up 4 HF and gives off 2 H2O, as free molecules at 0 K.", "surface_energy_J_per_m2": {"r²SCAN+rVV10": 0.512, "r²SCAN": 0.317, "PBEsol": 0.273, "LDA": 0.392, "one-shot HSE06": 0.282, "HSE06": 0.273, "spread_as_percent_of_the_main_value": 47}, "the_compound's_usual_phase": "monoclinic (P2₁/c)", "the_film's_energy_over_that_phase's_crystal_and_the_gases_meV_per_cation": {"r²SCAN+rVV10": 297.6, "r²SCAN": 221.8, "PBEsol": 242.3, "LDA": 316.9, "one-shot HSE06": 193.9, "HSE06": 194.7}, "its_own_crystal's_part_of_that_meV_per_cation": {"r²SCAN+rVV10": 142.5, "r²SCAN": 125.9, "PBEsol": 159.5, "LDA": 198.1, "one-shot HSE06": 108.6, "HSE06": 112.1}, "coverage": "3.44 × (O replaced by 2 F) per nm²", "energy_of_the_change_from_the_bare_film_eV": {"for": "each (O replaced by 2 F)", "r²SCAN+rVV10": -3.181, "r²SCAN": -3.149, "PBEsol": -2.935, "LDA": -3.164, "one-shot HSE06": -3.145, "HSE06": -3.141, "methods_agree_on_the_sign": "yes"}}, "r²SCAN+rVV10_stress": {"about": "The film's stress beyond its crystal's, as the mean of its two faces. It's positive where a face would shrink, and x is along the cell's first axis.", "surface_stress_N_per_m": {"xx": -0.84, "yy": 3.5, "xy": -1.64}}, "levels_eV": {"the_top's_vacuum_over_the_bottom's": {"r²SCAN+rVV10": -0.19, "r²SCAN": -0.2, "PBEsol": -0.16, "LDA": -0.16, "HSE06": -0.24}, "about_the_edges": "Against the vacuum beside each face. The film's own edges are its last filled and first empty levels, wherever in the film they lie. The crystal's edges are those of the bulk, placed by the mean potential at the middle layers' cations, so they leave out surface states and confinement.", "the_film's_own_edges": {"r²SCAN+rVV10": {"top": {"ionisation_energy": 8.42, "electron_affinity": 3.76}, "bottom": {"ionisation_energy": 8.62, "electron_affinity": 3.95}, "gap": 4.67}, "one-shot HSE06": {"top": {"ionisation_energy": 9.18, "electron_affinity": 3.26}, "bottom": {"ionisation_energy": 9.37, "electron_affinity": 3.46}, "gap": 5.91}, "HSE06": {"top": {"ionisation_energy": 9.22, "electron_affinity": 3.41}, "bottom": {"ionisation_energy": 9.45, "electron_affinity": 3.64}, "gap": 5.81}}, "the_crystal's_edges": {"r²SCAN+rVV10": {"top": {"ionisation_energy": 8.59, "electron_affinity": 3.51}, "bottom": {"ionisation_energy": 8.78, "electron_affinity": 3.7}, "gap": 5.08}, "one-shot HSE06": {"top": {"ionisation_energy": 9.34, "electron_affinity": 3.0}, "bottom": {"ionisation_energy": 9.54, "electron_affinity": 3.19}, "gap": 6.34}, "HSE06": {"top": {"ionisation_energy": 9.39, "electron_affinity": 3.14}, "bottom": {"ionisation_energy": 9.62, "electron_affinity": 3.38}, "gap": 6.25}}, "change_in_the_crystal's_ionisation_energy_from_the_bare_film_as_the_faces'_mean": {"r²SCAN+rVV10": 0.79, "one-shot HSE06": 0.79, "HSE06": 0.86, "methods_agree_on_the_sign": "yes"}}, "r²SCAN+rVV10_structure": {"about": "Coordinations are Hoppe's effective ones, with their weighted bond lengths. An anion's charge is Bader's, with its hydrogens'. A face's anions are those down to 1.2 Å under its outer layer of cations.", "space_group_within_0.05_A": "P1", "its_cut_leaves_two_like_faces": true, "the_crystal": {"coordination": 5.7, "bond_A": 2.096, "bader_charge_e": 2.69, "anions": ["8 O on 3 cations at 2.11 Å, -1.34 e"]}, "layers_of_cations_from_the_top": {"coordination": [5.2, 5.9, 5.7, 5.9, 5.5, 5.4], "bond_A": [2.046, 2.119, 2.106, 2.115, 2.096, 2.057], "bader_charge_e": [2.65, 2.7, 2.69, 2.69, 2.66, 2.67]}, "each_face's_anions_and_any_foreign_ones_inside": {"top": ["1 F on 1 cation at 1.92 Å, -0.71 e", "1 F on 2 cations at 2.15 Å, -0.79 e", "3 O on 3 cations at 2.13 Å, -1.28 e"], "bottom": ["1 F on 1 cation at 1.91 Å, -0.69 e", "1 F on 2 cations at 2.13 Å, -0.77 e", "1 O on 2 cations at 1.95 Å, -1.23 e", "2 O on 3 cations at 2.09 Å, -1.29 e"]}, "cell_A": [[5.183, 0.0, 0.0], [0.0, 5.615, 0.0], [0.0, 0.0, 32.1]], "fractional_positions": {"F": "0.3340 0.7865 0.7815; 0.0706 0.0733 0.7026; 0.3551 0.0791 0.2977; 0.7421 0.2696 0.2185", "Zr": "0.3026 0.7709 0.7220; 0.2594 0.2995 0.6587; 0.7388 0.6961 0.6550; 0.7453 0.2003 0.5773; 0.2444 0.8001 0.5765; 0.2442 0.2980 0.5007; 0.7466 0.6993 0.5004; 0.7412 0.2008 0.4213; 0.2532 0.7960 0.4197; 0.2498 0.3028 0.3489; 0.7498 0.7005 0.3419; 0.7065 0.2364 0.2774", "O": "0.5012 0.4860 0.6982; 0.0269 0.5896 0.6932; 0.5360 0.9583 0.6859; 0.9173 0.3778 0.6252; 0.4166 0.5860 0.6203; 0.9210 0.8947 0.6114; 0.4079 0.1083 0.6096; 0.5444 0.9184 0.5399; 0.0374 0.5687 0.5395; 0.0373 0.0696 0.5383; 0.5447 0.4161 0.5373; 0.4086 0.6097 0.4682; 0.9161 0.3936 0.4663; 0.4154 0.0999 0.4548; 0.9135 0.8884 0.4536; 0.5273 0.4554 0.3883; 0.0288 0.0724 0.3833; 0.0401 0.5745 0.3818; 0.5208 0.9505 0.3783; 0.9717 0.4224 0.3089; 0.4951 0.5026 0.3082; 0.8397 0.9373 0.2997"}}, "notes_on_the_results": {"doubts": ["ZrO2's free Pbcn crystal isn't quite a minimum in r²SCAN+rVV10. ", "It lies on another cut of the crystal than the one that breaks the fewest bonds, on which it ended higher or left its phase. Like films may lie on either cut, and a difference between them can be mainly due to that.", "The bare film that its change counts from lies on another cut of the crystal, so that change includes rearranging the film from one cut to the other.", "The bare film that its change counts from is only metastable, 0.59 J/m² over one that has left the phase, in r²SCAN+rVV10."]}, "run_times": ["a crystal's r²SCAN+rVV10 relaxation in VASP, with steps from PET-MAD, 10 runs (12 to 24 atoms): 274 to 1,537 s each on 16 vCPUs (AMD EPYC, Intel Xeon).", "a search of the faces with the learned potential PET-MAD, 6 runs (36 to 38 atoms): 92 to 370 s each on 16 vCPUs (AMD EPYC, Intel Xeon).", "a film's r²SCAN+rVV10 relaxation in VASP, with steps from PET-MAD, 12 runs (36 to 38 atoms): 567 to 1,097 s each on 16 vCPUs (AMD EPYC, Intel Xeon).", "relaxations with the learned potential PET-MAD, 8 runs (36 to 38 atoms): 17 to 82 s each on 8 vCPUs (AMD EPYC, Intel Xeon).", "a film's single points in VASP, in r²SCAN+rVV10, r²SCAN, PBEsol and the LDA, with Bader's charges by critic2, 2 runs (36 to 38 atoms): 607 to 783 s each on 16 vCPUs (AMD EPYC).", "a film's one-shot HSE06 single point in VASP, after one in r²SCAN+rVV10, 2 runs (36 to 38 atoms): 412 to 510 s each on 16 vCPUs (AMD EPYC, Intel Xeon).", "a film's HSE06 single point in VASP, after one in r²SCAN+rVV10, 2 runs (36 to 38 atoms): 1,801 to 4,004 s each on 32 vCPUs (AMD EPYC, Intel Xeon).", "a crystal's single points in VASP, in r²SCAN+rVV10, r²SCAN, PBEsol and the LDA, with Bader's charges by critic2 (12 atoms): 203 s on 8 vCPUs (AMD EPYC).", "a crystal's one-shot HSE06 single point in VASP, after one in r²SCAN+rVV10, 3 runs (12 atoms): 144 to 199 s each on 8 vCPUs (AMD EPYC).", "a crystal's HSE06 single point in VASP, after one in r²SCAN+rVV10 (12 atoms): 661 s on 16 vCPUs (AMD EPYC).", "a crystal's single points in VASP, in r²SCAN+rVV10, r²SCAN, PBEsol and the LDA, with Bader's charges by critic2, 2 runs (12 atoms): 179 to 256 s each on 16 vCPUs (AMD EPYC).", "a crystal's HSE06 single point in VASP, after one in r²SCAN+rVV10, 2 runs (12 atoms): 838 to 1,148 s each on 32 vCPUs (AMD EPYC).", "a crystal's r²SCAN+rVV10 relaxation in VASP, with steps from PET-MAD, 2 runs (12 atoms): 330 to 446 s each on 8 vCPUs (Intel Xeon).", "a molecule's r²SCAN+rVV10 relaxation in VASP, and its single points in the other functionals, 2 runs (2 to 3 atoms): 457 to 496 s each on 16 vCPUs (AMD EPYC)."]}